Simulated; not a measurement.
{"formula": "ZrNbAl2", "space_group": "P4/mmm", "property": "optical response and colour of a metal", "method": {"name": "r²SCAN", "program": "dft", "known_error": "In our tests on 21 metals, its reflectance near 633 nm missed the measured one by 4 percentage points in the median, but by 19 to 28 in copper, TiN and AuAl₂, and in an earlier test by 38 in VN."}, "notes": ["The spectrum is that of independent particles, without local fields or spin–orbit coupling. The free electrons' damping isn't calculated, but taken as 0.1 eV. The transitions between bands are smeared by 0.1 eV, and their lifetimes, which would smooth peaks and dips, are left out.", "A reflectance is a flat surface's at normal incidence, and the colour is that of its mirror reflection in daylight. They and ε are means over polarisations. The film is free-standing and has that mean ε, and the sunlight is AM1.5G. The sphere is far smaller than the wavelength, and a value for a range is a mean over photon energy. The dip is the lowest clear local minimum from 390 to 750 nm, and its place is only rough.", "The lowest plasmon is taken as the first energy at which ε₁ rises through zero with an ε₂ under 2, or under 5 if that zero is sharp. The strongest peak of energy loss can lie far higher. Over 8 eV ε₁ often grazes zero, so the plasmon can be many eV wide, and another zero could have counted. Its energy hasn't been tested against measurement."], "values": {"unscreened_plasma_energy_of_free_electrons_eV": 5.6, "least_unscreened_plasma_energy_over_polarisations_eV": 5.54, "polarisation_of_plasmon_and_onset": "none, as they are those of the mean ε", "lowest_plasmon_eV": 17.04, "interband_onset_eV": null, "reflectance_percent": {"450 nm": 47, "550 nm": 45, "633 nm": 52, "650 nm": 55}, "permittivity_at_633_nm": {"ε1": -2.8, "ε2": 13}, "dip_in_reflectance": {"wavelength_nm": 550, "reflectance_percent": 45}, "interband_ε2": {"0.5 eV": 47, "0.75 eV": 44, "1 eV": 29, "1.25 eV": 24, "1.5 eV": 21, "2 eV": 13, "3 eV": 17, "5 eV": 9.7}, "plasmonic_quality_−ε1/ε2_at_633_nm": 0.21, "colour_CIELAB": {"L*": 74, "a*": 4, "b*": -1, "C*": 4}, "sunlight_absorbed_by_an_opaque_piece_percent": 40, "daylight_through_a_10_nm_film_percent": 32, "width_of_hyperbolic_range_eV": 0.0, "absorption_of_a_small_sphere_in_water_um2_per_um3": {"400 to 700 nm": 15, "700 to 1350 nm": 5.7}, "mean_interband_ε2_from_800_to_2500_nm": 32}, "structure": {"cell": {"a": 4.144, "c": 4.172}, "sites": [["Zr", "1a", 0, 0, 0], ["Nb", "1c", 0.5, 0.5, 0], ["Al", "2e", 0, 0.5, 0.5]], "relaxed_in": "r²SCAN", "starting_structure": "a calculated one from the Alexandria database"}, "ground_state": {"method": "r²SCAN", "program": "dft", "energy_above_hull_meV_per_atom": 103, "magnetic_order": "none"}, "notes_on_the_results": {"notes": ["The free electrons' plasma energy is 5.60 eV (5.5 across c and 5.7 along c). The mean ε₁ first rises through zero at 2.10 eV, but with an ε₂ of 13 that is too damped to count as a plasmon. The lowest zero that is sharp, or has little loss, is the plasmon at 17.04 eV.", "Up to 8 eV, the mean ε₂ of the transitions between bands has a local peak of 18 at 3.1 eV. It is already over 1 at 0.3 eV, the lowest energy that is looked at, so no onset is given. A clear window, in which it stays under 1 just above the plasmon, is looked for only where the plasmon lies under 5 eV.", "At 633 nm, depending on the polarisation, it reflects 53% across c and 49% along c, a contrast of 5 points by the unrounded values.", "The absorption of a small sphere of it in water has no strong, clear peak between 0.5 and 5 eV, but rises to 47 μm² per μm³ by 5 eV. The sphere's plasmon needs ε₁ near −3.5 and a small ε₂.", "From 5.48 eV to 6.24 eV, ε₁ is negative for one polarisation and positive for another, and that is the widest of several such stretches. But to count as hyperbolic it has to be larger in size than ε₂ in both, and no such range is 0.05 eV wide. Within that stretch it comes nearest at 6.08 eV, where ε is −3.0 + 9.4i across c and 3.2 + 9.3i along c."]}, "run_times": {"this_property": ["r²SCAN single point with independent-particle optics (4 atoms, 864 k-points, 50 bands, k·p interpolation between the k-points): 42 s on 4 vCPUs (Intel Xeon)."]}}